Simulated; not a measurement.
{"fragment": "H2", "formula": "H2", "covered_by": "(MeCp)*, 4 in the cell, or 2.5 a nm²", "abbreviations": {"MeCp": "methylcyclopentadienyl, C6H7"}, "face": "Rh(111)", "about": "Part of a network of reactions for the thermal atomic layer deposition of Rh on itself. The slab was cut from the crystal at rev-vdW-DF2's lattice (a = 3.811 Å), and is 6.6 Å thick, with its lowest 50% of atoms held. In rev-vdW-DF2's tests of this slab with Cl, CO and an adatom, a finer k-mesh than the energies' moved an energy of adsorption by up to 0.01 eV (0.6%), a wider cell (where the site was the same) by 0.04 eV (2.1%), and more held layers by 0.06 eV (3.0%), where the percentages are of those energies' mean size. The clean slab has no moment in rev-vdW-DF2, but r²SCAN+rVV10 has a magnetic state that is 3 meV an atom lower, which isn't used.", "method": "Plane-wave PAW DFT in our DFT code. rev-vdW-DF2 made the structures and vibrations, from starts that learned potentials proposed, and r²SCAN+rVV10, optB88-vdW and RPBE are single points on those structures. optB88-vdW is close kin to rev-vdW-DF2, so their agreement shows little. RPBE has no dispersion, so it binds large fragments too weakly, to the slab and to each other. A star marks what is adsorbed. Energies are electronic, with no zero-point energy unless they say so. PET-MAD ran with D3 dispersion. The slab is Rh100, with its lowest 50 atoms held, in a cell of 1.57 nm² by 25 Å, with a dipole correction. Its k-mesh is 2×2 shifted for structures and 3×3 for energies, which are extrapolated from a Gaussian smearing of 0.2 eV. Each energy had a search for lower electronic states. rev-vdW-DF2's also tested for a magnet, and the other methods have spin only where it found one. In a bond or a structure the slab's atoms are marked (s) and the layer's (l), and z is from the slab's highest atom under the layer alone. Atoms count as bonded within 1.22 times the sum of their covalent radii plus 0.1 Å, and hollows of different stacking aren't told apart. Wavenumbers are with the slab held still, so by the reduced mass the stretch of a bond to one of its atoms is too low, by up to about half where that atom is much the lighter. The layer is held still too, so the stretch of a heavy atom's bond to one of its light atoms can be several times too low. The layer's copies are spectators, and whatever the equation names is added to them. Every structure has that same count, which stay whole on the slab but are arranged anew, and its energy is taken against the layer alone, as its own search arranged it, which needn't be the lowest way. What is added can squeeze the spectators into the rest of a small cell, which can cost more than on a wide face at this coverage. Only a metal atom that is added, bare or in a complex, may bond to spectators, and not if one of its ligands is their like. Any other bond to one counts as another species, and so as another step. Whether such a layer would form, or last at a process's temperature, isn't tested here.", "the_layer_alone_in_rev-vdW-DF2": {"copies_by_their_bonds": {"C to 1 Rh (×5)": 4}}, "known_errors": ["Against 9 binding energies of H, O and small molecules on Ru, Rh and Ir, derived from measurements, the mean absolute error was 0.33 eV (29% of the mean size) in rev-vdW-DF2, 0.49 (43%) in r²SCAN+rVV10, 0.33 (29%) in optB88-vdW and 0.29 (25%) in RPBE. In rev-vdW-DF2, all of them were too strong. RPBE's error is mostly that of NH₃ and two alkanes, which it binds too weakly or not at all. In rev-vdW-DF2, 7 differences between them of over 0.2 eV (0.61 on average) were 25% off, and 100% had the right sign. So rev-vdW-DF2 missed our pass mark (0.2 eV and 25%, with differences under 50% off and 85% right in sign). Trends between faces are barely tested. No measured case had a halogen, a precursor or a large ligand, or was on Mo or a compound.", "That check is of clean faces. Among spectators only two values were checked, water's binding among O on Ru and CO's barrier to burning among O on Rh (with 0.44 of a layer, against the measured 0.5), and the mean absolute error was 0.18 eV (20% of the mean size) in rev-vdW-DF2, 0.33 (37%) in r²SCAN+rVV10, 0.18 (21%) in optB88-vdW and 0.27 (30%) in RPBE. These are too few for a pass.", "A lower arrangement may exist. A fragment that is no step's reactant has seldom had such a start.", "Of 161 random states and tops on covered faces, a search twice as long from another seed found one lower by over 0.1 eV for 29 (18%), by 1.12 eV at most, and only a higher one for 25. It found one for 1 of the 2 that had none.", "In 14 random cases with no spin in the narrower cells, VASP's r²SCAN+rVV10 gave the saddles' heights over their two ends within 0.008 eV of this program's on average (1.0% of their mean size), and 0.04 eV at worst."], "search": "The learned potential PET-MAD relaxed 56 starts, and then 32 changes to the lowest. The starts brought the free molecule down onto the layer or into a hole in it, or took its poses from the clean face, so a lower form may lie behind a barrier. Some were set aside, as it broke up (9 starts). Another learned potential relaxed the lowest again. DFT relaxed 5 of the proposed structures.", "reaction": "H2(g) → H2*", "its_energy_eV": {"covered": {"rev-vdW-DF2": -0.07, "r²SCAN+rVV10": -0.06, "optB88-vdW": -0.09, "RPBE": 0.01, "range": "0.10 eV, of values near zero (0.03 eV without RPBE)", "signs": "too near zero to tell"}, "clean": {"rev-vdW-DF2": -0.47, "r²SCAN+rVV10": -0.65, "optB88-vdW": -0.39, "RPBE": -0.22}}, "in_rev-vdW-DF2": {"bonded": "it lies clear of the slab", "bonded_on_the_clean_face": "H to 1 Rh (×2)", "bonds_to_the_slab_Å": "none, and the nearest contact is 4.65 Å", "own_bonds_Å": {"H1–H2": 0.75}, "bader_charge_e": -0.0, "bader_charges_e": {"H1": -0.0, "H2": -0.0}, "work_function_eV": {"the_layer_alone": 3.66, "with_it": 3.67}, "wavenumbers_cm-1": "83 104 109 123 156 4278", "to_the_nearest_spectators_Å": ["H2–H(l) 2.53", "H1–H(l) 2.59", "H2–H(l) 3.53"], "structure_Å": "H1 0.00 0.00 4.25; H2 -0.30 -0.69 4.25; H(l) 0.11 -2.43 2.46; H(l) -0.51 1.78 2.44; H(l) -2.94 0.78 2.43"}, "notes": ["Some of the clean face's values are from a cell of another width.", "H2* is bound differently on the clean face (H to 1 Rh (×2)), so the two faces' values are of unlike states."], "doubts": ["Some of these results are doubtful; see the notes after them."], "notes_on_the_results": {"doubts": ["In rev-vdW-DF2 1 of 5 starts of H2* didn't stay as they were. The lowest of those became 2 H*, 0.64 eV below the given state, which may be short-lived.", "On PET-MAD 9 of 56 starts of H2* broke up, so it may split where it reaches the slab, as most of those starts put it in a ready hole in the layer. Its state is only the lowest that stayed whole.", "On PET-MAD 30 of 40 starts of H2* on the clean face broke up, so it may split as it lands. Its state is only the lowest that stayed whole."]}, "run_times": ["a search for a fragment's layers with the learned potential PET-MAD (191 atoms): 3,828 s on 16 vCPUs (AMD EPYC).", "anneals by molecular dynamics, and relaxations with a learned potential, and not DFT (152 atoms): 123 s on one shared H100.", "relaxations with a learned potential, and not DFT, 2 runs (152 to 154 atoms): 2 to 3 s each on one shared H100.", "rev-vdW-DF2 relaxation of a slab in our DFT code, 10 runs (152 to 154 atoms): 83 to 2,363 s each on 16 vCPUs (AMD EPYC, Intel Xeon).", "rev-vdW-DF2 single point on a slab in our DFT code, with a search for lower electronic states, 5 runs (152 to 154 atoms): 76 to 3,913 s each on 16 vCPUs (AMD EPYC, Intel Xeon).", "a search for a fragment's poses with the learned potential PET-MAD (102 atoms): 311 s on 16 vCPUs (AMD EPYC).", "a search for a fragment's poses among spectators with the learned potential PET-MAD (154 atoms): 1,233 s on 16 vCPUs (AMD EPYC).", "r²SCAN+rVV10 single point on a slab in our DFT code, with a search for lower electronic states, 3 runs (152 to 154 atoms): 419 to 623 s each on 16 vCPUs (AMD EPYC, Intel Xeon).", "optB88-vdW single point on a slab in our DFT code, with a search for lower electronic states, 3 runs (152 to 154 atoms): 118 to 525 s each on 16 vCPUs (AMD EPYC, Intel Xeon).", "RPBE single point on a slab in our DFT code, with a search for lower electronic states, 3 runs (152 to 154 atoms): 102 to 354 s each on 16 vCPUs (AMD EPYC, Intel Xeon).", "rev-vdW-DF2 force constants of an adsorbate by finite differences in our DFT code (154 atoms): 1,001 s on 16 vCPUs (Intel Xeon).", "rev-vdW-DF2 relaxation with a molecule's height held in our DFT code, with the learned potential PET-MAD choosing the steps, 2 runs (154 atoms): 370 to 728 s each on 16 vCPUs (Intel Xeon)."]}